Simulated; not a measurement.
{"formula": "CuInTeO6", "space_group": "P4_2nm", "property": "a calculation that gave no result", "of": {"calculation": "magnetocrystalline anisotropy", "settings": {"functional": "r2SCAN", "self-consistent": false}}, "method": {"name": "magnetocrystalline anisotropy, for the crystal as relaxed in r²SCAN", "program": "dft"}, "notes": ["The remaining notes are on the crystal's structure and ground state.", "r²SCAN can choose the wrong magnetic order, or give one to a crystal that really has none."], "caution": "The crystal's structure or ground state is in some doubt; see the notes after the results.", "structure": {"cell": {"a": 4.68, "c": 9.326}, "sites": [["Cu", "2a", 0, 0, 0], ["In", "2a", 0, 0, 0.3312], ["Te", "2a", 0, 0, 0.6653], ["O", "4c", 0.1809, 0.1809, 0.8282], ["O", "4c", 0.1983, 0.1983, 0.5132], ["O", "4c", 0.2072, 0.2072, 0.1583]], "relaxed_in": "r²SCAN", "starting_structure": "a calculated one from the Alexandria database"}, "ground_state": {"method": "r²SCAN", "program": "dft", "energy_above_hull_meV_per_atom": 61, "magnetic_order": "antiferromagnetic"}, "notes_on_the_results": {"notes": ["The anisotropy is not settled, since the spins' response to spin–orbit coupling comes out unstable. An unstable response may be the method's fault, or the calculated collinear order may be no minimum.", "The remaining notes are on the crystal's structure and ground state.", "Without a U, the gap in r²SCAN of a compound with moments on an open d shell can be several times too narrow."]}, "run_times": {"this_calculation": ["r²SCAN single point with force-theorem magnetic anisotropy, stopped by an error, 3 runs (36 atoms, 32 k-points, spin-polarised): 2.2 to 3.1 min each on 16 vCPUs (AMD EPYC), summing to 8.3 min."]}}